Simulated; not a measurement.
{"formula": "Ge", "space_group": "Fd-3m", "property": "point defect", "of": {"defect": "As on Ge's site", "site": ["Ge", "8a", 0.125, 0.125, 0.125]}, "method": {"name": "r²SCAN supercell at one k-point, searched from several starting structures in PBEsol, corrected for its size, and set against HSE06's band edges", "program": "VASP 6.6.1, with our DFT code for the band edges and the permittivity, and pydefect 0.10.1 for the correction", "known_error": "Twenty donors' levels were 0.15 eV from measured ones on average, but the seven deeper than 0.1 eV were 0.4 off and the worst 1.4; formation energies were 0.5 eV off for Schottky and Frenkel pairs, nearly all in halides, and a like calculation of neutral oxygen vacancies was 0.8 eV off."}, "caution": "Some of these results are doubtful; see the notes after them.", "structure": {"origin_choice": 2, "cell": {"a": 15.249}, "sites": [["Ge", "8a", 0.125, 0.125, 0.125], ["Ge", "32e", 0.2169, 0.2169, 0.2169], ["Ge", "96g", 0.0674, 0.0674, 0.3704]], "relaxed_in": "r²SCAN", "starting_structure": "a calculated one from the Materials Project"}, "values": {"host_band_gap_eV": 1.42, "stable_charges": [1, 0], "further_charges_may_be_stable": true, "transition_levels": [{"charges": "+1/0", "above_valence_band_eV": 1.4, "below_conduction_band_eV": 0.02, "kind": "shallow donor"}], "formation_energy_with_fermi_level_at_valence_band_top_eV": {"+1": -0.89, "0": 0.51}, "formation_energy_with_fermi_level_in_mid_gap_eV": -0.18, "growth_for_these_energies": {"favours_the_defect": "most", "chemical_potentials_from_elements_at_0_K_eV": {"As": -0.17, "Ge": 0.04}, "in_equilibrium_with": ["solid GeAs from the Materials Project"]}}, "measured": ["Measured on Ge (diamond, Fd-3m): defect level below the conduction band 0.013 eV (for As, donor).", "Measured on Ge (diamond, Fd-3m): defect level below the conduction band 0.014 eV (for As, donor).", "Measured on Ge (diamond, Fd-3m): defect level below the conduction band 0.01 eV (for As, donor, approximate value)."], "ground_state": {"method": "r²SCAN", "program": "our DFT code", "energy_above_hull_meV_per_atom": 45, "magnetic_order": "none"}, "notes_on_the_results": {"notes": ["Charges from +1 to −1 were calculated, in a supercell of 68 atoms whose images lie 10.8 Å apart. There, at one mean-value k-point, away from Γ, VASP relaxed ten defect structures with PBEsol, and then, with r²SCAN, the best at each charge that the defect held. A relaxation stops, often at its first step in the second functional, once it is predicted to gain under 4 meV more in the first or 8 meV in the second, and that gain is counted. One that runs out of steps may have up to 50 meV left. The size correction (after Kumagai and Oba) uses a static permittivity of 11.6. Of three sites it is on the one that is lowest at a charge of +1, by 0.05 and 0.18 eV in PBEsol. Its other charges were started only there, and on another site its levels may differ.", "Aligned by the mean electrostatic potential, HSE06's valence-band top lies 0.13 eV below r²SCAN's, and its conduction-band bottom 0.21 eV above r²SCAN's, whose gap is 1.07 eV with the supercell's settings. Unless it is said below, a deep level stays put while those edges move, so its depth changes by that edge's shift.", "The level (+1/0) is shallow: no deeper state of its electron was found by a search that began in PBEsol, and a hydrogen-like model with a calculated band mass of 0.2 free-electron masses binds it by roughly 0.02 eV.", "At a charge of +1, it has 4 Ge at 2.46 Å, where Ge had 4 Ge at 2.43 Å.", "This form of Ge lies 0.05 eV per atom above the element's lowest. Its atoms come from and go to the crystal itself, so that is their chemical potential, in any competing compound too.", "At a charge of −1 each of the search's usual starting structures that settled in PBEsol left the extra electrons in its conduction band, which lies too low, or just below it, in an orbital that reaches far from the defect. In the perfect supercell, the best of nine other k-points puts the lowest empty level 0.46 eV higher than the usual one does. So three distorted starting structures were relaxed again at that k-point, whose total energies can't be set against the usual one's. The lowest structure that kept those electrons localised was relaxed in r²SCAN at the usual k-point, and kept them there too. Their orbital's largest share, 30%, is on one Ge.", "With the Fermi level at the valence-band top, the formation energy is 3.09 eV at a charge of −1. By these runs that charge is never stable, and in a larger cell the defect may not keep it.", "With the Fermi level less than 0.89 eV above the valence-band top its energy is below zero, so it would form until it had pushed the Fermi level back.", "A DX centre isn't ruled out, since the search tried only a few distorted starting structures at a charge of −1. Only the nearest neighbours are listed, so longer bonds may be left out.", "The remaining notes are on the crystal's structure and ground state.", "Another structure of this formula, a measured one (COD 9011999) in space group Fd-3m too but with its atoms arranged differently, lies 44 meV per atom below the crystal.", "At its size, the gap in r²SCAN is typically 20 to 40% too narrow, by our tests, and can be under half the real one."]}, "run_times": {"this_property": ["Our DFT code, r²SCAN single point (34 atoms, 16 k-points): 17 s on 4 vCPUs (AMD EPYC).", "Our DFT code, HSE06 single point with band energies (34 atoms, 16 k-points, bands at 1 k-point): 1.9 min on 32 vCPUs (AMD EPYC).", "Our DFT code, r²SCAN single point with band energies (34 atoms, 3×3×3 k-mesh, bands at 4 k-points): 10 s on 16 vCPUs (AMD EPYC).", "Our DFT code, r²SCAN DFPT Γ-point phonons, permittivity and Born charges with their ground state (34 atoms, 3×3×3 k-mesh, 4×4×4 k-mesh for the density and further k-points of its own for the field's response): 4.8 min on 16 vCPUs (AMD EPYC).", "pydefect, finite-size charge corrections, 10 runs: 2 to 3 s each on 4 vCPUs, summing to 28 s.", "Its runs, timed or not, include those on the perfect crystal, and any on an element, but not those behind its hull of competing phases."]}}